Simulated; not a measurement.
{"formula": "PbTcO4F", "space_group": "C2/m", "property": "refractive index and optical absorption", "method": {"name": "r²SCAN+rVV10 by independent particles, moved to HSE06's gap, without excitons, local fields, phonons or spin–orbit coupling", "program": "dft", "known_error": "In our tests on 54 crystals with direct gaps over 1.2 eV, it missed the refractive index measured below the gap by 3% on average, while Abbe numbers were about a quarter too high, and absorption near the edge was often only half the measured."}, "notes": ["Local fields would lower the index and the absorption most for light polarised perpendicular to its layers. In our tests on four layered semiconductors, that index less the one within the layers was 0.2 to 0.6 too high, so a large birefringence may be half the real one, and a small one many times too small or of the wrong sign. If p, d or f levels of Pb form a band edge, spin–orbit coupling mixes them, which can brighten a weak or forbidden transition, though not one that parity forbids, and can shrink the spread between polarisations.", "The onsets share the error of HSE06's gap. In our tests on 25 oxides of early transition metals to which it gave 2 to 4 eV, HSE06 missed the measured gap, mostly an edge of absorption, by 0.4 eV on average, and was usually too wide.", "In our tests on five halides of Tl or Pb, HSE06's gap with the coupling was 0.4 to 1.0 eV narrower than the measured one.", "Coordinates of k are in the reciprocal axes of the conventional cell.", "The remaining notes are on the crystal's structure and ground state.", "The gap in r²SCAN+rVV10 is typically 20 to 30% too narrow, by our tests."], "structure": {"cell": {"a": 9.708, "b": 7.811, "c": 7.28, "beta": 104.67}, "sites": [["Pb", "4i", 0.191, 0, 0.123], ["Tc", "4i", 0.3458, 0, 0.7176], ["O", "4i", 0.2339, 0, 0.4952], ["O", "4i", 0.483, 0, 0.2985], ["O", "8j", 0.1822, 0.3232, 0.1538], ["F", "4i", 0.0296, 0, 0.8288]], "relaxed_in": "r²SCAN+rVV10", "starting_structure": "a calculated one from the Alexandria database"}, "values": {"refractive_index_at_long_wavelengths": 1.99, "electronic_permittivity": 3.98, "refractive_index_at_589_nm": 2.08, "refractive_index_at_589_nm_by_polarisation": {"along b": 2.06, "at 28° from a": 2.07, "at 13° from c": 2.12}, "birefringence_at_long_wavelengths": 0.047, "birefringence_at_589_nm": 0.061, "abbe_number": 15, "onset_of_direct_absorption_at_1_per_μm_eV": 3.51, "onset_above_band_gap_eV": 0.19, "onset_of_direct_absorption_at_10_per_μm_eV": 3.7, "direct_absorption_at_589_nm_per_μm": 0, "efficiency_of_an_ideal_solar_cell_0.5_μm_thick_by_direct_absorption_percent": 1.1}, "ground_state": {"method": "r²SCAN+rVV10", "program": "dft", "energy_above_hull_meV_per_atom": 60, "magnetic_order": "none"}, "notes_on_the_results": {"notes": ["Every transition is moved up by 0.77 eV, which makes the least direct gap 3.51 eV, as in HSE06. The band gap in HSE06 is 3.31 eV, and without phonons nothing is absorbed between the two.", "The transition across r²SCAN+rVV10's least direct gap, at a point near k = (0.59, 0, 0.29), is weak: its Kane energy 2|p|²/m is 0.75 eV, as a mean over polarisations. The first transition at that point whose mean Kane energy is 1 eV or more lies 1.65 eV higher.", "Some polarisation reaches 1 per μm at 3.51 eV, and at 3.67 eV all of them do, a spread of 0.16 eV. The first polarisation lies at 24° from c and the last at 42° from a, 87° apart.", "Up to 11 eV, the mean ε₂, smoothed by 0.1 eV, has peaks of 2.5 at 3.9 eV, 6.6 at 5.2 eV, 4.8 at 7.6 eV and 4.5 at 8.2 eV."]}, "run_times": {"this_property": ["HSE06 single point with band energies (14 atoms, 45 k-points, bands at 7 k-points): 24 s on 16 vCPUs (Intel Xeon).", "r²SCAN+rVV10 single point with independent-particle optics (14 atoms, 60 k-points, 30-point k-mesh for the optics, 123 bands, k·p interpolation between the k-points): 36 s on 4 vCPUs (AMD EPYC).", "r²SCAN+rVV10 single point with independent-particle optics (14 atoms, 60 k-points, 1 k-point for the optics, 36 empty bands): 24 s on 4 vCPUs (AMD EPYC).", "Together these used 10 vCPU-minutes."]}}